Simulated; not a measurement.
{"material": "monolayer α-In₂Se₃ (octahedral In down) on ZrC(100)", "family": "contacts to monolayer semiconductors", "design": {"channel": "octa-down-In2Se3", "contact": "ZrC", "face": null}, "system": "monolayer α-In₂Se₃ (octahedral In down) on ZrC(100)", "channel": "α-In₂Se₃ (octahedral In down)", "contact": "ZrC", "contact_structure": "rock salt", "contact_face": "(100)", "method": "One unstrained sheet on a slab of the contact, relaxed in r²SCAN+rVV10 by our DFT code, with 0.1 eV of Gaussian smearing, from a structure that the learned potential PET-MAD had chosen and relaxed. The free sheet's HSE06 band edges, with spin–orbit shifts from r²SCAN in VASP, are placed by the electrostatic potential at the sheet's innermost atoms. The values are the cells' weighted mean.", "check_against_measurements": {"summary": "Against published spectra of 18 monolayers on clean conductors (such as those of Bruix et al.), hole barriers were 0.20 eV off (root mean square, and 0.64 at worst), and the change from one channel to another 0.13 eV off, while three monolayer transistors' electron barriers (Xing et al. and Liu et al.) were 0.16 to 0.63 eV under the calculated ones. The change from one contact to another is much less sure: in those spectra it was 0.23 eV off, no better than predicting no change (0.20), and in devices, mostly of thicker flakes that were calculated as one sheet, it was 0.34 eV off against 0.42, a gain that rests on one laboratory's series, with only 5 of 14 large calculated changes measured at half their size or more. One more measured contact gave no result, as its relaxation didn't settle. A later comparison, with one spectrum each of MoSSe, WSSe, PtTe₂, phosphorene, arsenene and PbI₂ (such as that of Sakano et al.), was worse: their hole barriers were 0.38 eV off (0.73 for phosphorene), and a change of channel 0.41 eV, against 0.73 for predicting none. Beyond those, only the dichalcogenides of Mo and W, PtSe₂, InSe and GaSe were compared. The other properties, the metallic compounds and most of the other contacts weren't.", "properties": {"electron barrier": {"bar": "missed, with an error of 0.23 eV in a change of contact in spectra, against 0.20 for predicting no change, though it met the bar in devices and, over all the spectra, for a change of channel", "least_change_taken_as_resolved": "0.45 eV"}, "hole barrier": {"bar": "missed, with an error of 0.23 eV in a change of contact in spectra, against 0.20 for predicting no change, though it met the bar in devices and, over all the spectra, for a change of channel", "least_change_taken_as_resolved": "0.45 eV"}}, "failed": {"a barrier's change between two contacts, against spectra": "an error in a change of 0.23 eV, against a bar of 0.40 and 0.20 for predicting no change, though it beat that against devices"}}, "limits": "This is an ideal, clean and static contact to an undoped sheet, unlike a metal that is evaporated straight onto one. The free sheet's edges are moved rigidly, which leaves out the contact's screening of the gap and the mixing of their states. Barriers read from transistors can be far lower. Only pure Fe, Co and Ni have spin, and no charge density wave is looked for, though a contact's free top layer can relax into one. The sheet can shift one thin slab's work function by up to about 0.3 eV.", "notes": ["its edges are moved with the potential at its middle, so once carriers enter a band that lies on one side, the barriers can be off by about 0.3 eV"], "caution": "Some of these results are doubtful; see the notes after them.", "definitions": "The electron barrier is the sheet's conduction edge less the Fermi level, and the hole barrier the Fermi level less its valence edge. The spacing is between the two facing planes of atoms. The work of separation parts the two without letting either relax.", "free_sheet": {"structure": "α", "lattice_A": [4.028, 4.028], "ionisation_energy_eV": 6.893, "electron_affinity_eV": 5.355}, "values": {"electron_barrier_eV": -0.522, "hole_barrier_eV": 2.06, "work_function_of_slab_underside_eV": 4.067, "vacuum_level_change_on_adding_sheet_eV": -0.301, "rigid_work_of_separation_J_per_m2": 0.624, "spacing_between_outer_planes_A": 2.965}, "cells": [{"contact_thickness": "4 planes", "contact_strains": [0.0277, -0.0111], "area_A2": 168.6, "weight": 0.5, "values": {"electron_barrier_eV": -0.548, "hole_barrier_eV": 2.086, "work_function_of_slab_underside_eV": 4.019, "vacuum_level_change_on_adding_sheet_eV": -0.264, "rigid_work_of_separation_J_per_m2": 0.634, "spacing_between_outer_planes_A": 2.97}, "largest_force_eV_per_A": 0.021, "structure_from_learned_potential": {"cell_A": [[0.0, 13.953, 0.0], [-12.083, -6.976, 0.0], [0.0, 0.0, 30.852]], "symbols": ["Se", "In", "Se", "In", "Se", "Se", "In", "Se", "In", "Se", "Se", "In", "Se", "In", "Se", "Se", "In", "Se", "In", "Se", "Se", "In", "Se", "In", "Se", "Se", "In", "Se", "In", "Se", "Se", "In", "Se", "In", "Se", "Se", "In", "Se", "In", "Se", "Se", "In", "Se", "In", "Se", "Se", "In", "Se", "In", "Se", "Se", "In", "Se", "In", "Se", "Se", "In", "Se", "In", "Se", "Zr", "Zr", "Zr", "Zr", "Zr", "Zr", "Zr", "Zr", "Zr", "Zr", "Zr", "Zr", "Zr", "Zr", "Zr", "C", "C", "C", "C", "C", "C", "C", "C", "C", "C", "C", "C", "C", "C", "C", "Zr", "Zr", "Zr", "Zr", "Zr", "Zr", "Zr", "Zr", "Zr", "Zr", "Zr", "Zr", "Zr", "Zr", "Zr", "C", "C", "C", "C", "C", "C", "C", "C", "C", "C", "C", "C", "C", "C", "C", "Zr", "Zr", "Zr", "Zr", "Zr", "Zr", "Zr", "Zr", "Zr", "Zr", "Zr", "Zr", "Zr", "Zr", "Zr", "C", "C", "C", "C", "C", "C", "C", "C", "C", "C", "C", "C", "C", "C", "C", "Zr", "Zr", "Zr", "Zr", "Zr", "Zr", "Zr", "Zr", "Zr", "Zr", "Zr", "Zr", "Zr", "Zr", "Zr", "C", "C", "C", "C", "C", "C", "C", "C", "C", "C", "C", "C", "C", "C", "C"], "positions_A": [[-12.179, 5.46, 23.788], [-12.181, 7.785, 22.553], [-12.175, 7.802, 20.008], [-10.183, 6.65, 18.346], [-12.204, 5.51, 17.042], [-8.149, 5.451, 23.771], [-8.136, 7.769, 22.528], [-8.138, 7.773, 19.982], [-6.156, 6.581, 18.357], [-8.248, 5.441, 16.993], [-10.149, 8.927, 23.759], [-10.17, 11.268, 22.562], [-10.128, 11.229, 20.022], [-8.06, 10.09, 18.356], [-10.094, 8.994, 17.001], [-12.179, 12.375, 23.842], [-12.184, 14.717, 22.656], [-12.172, 14.691, 20.126], [-10.167, 13.532, 18.432], [-12.176, 12.356, 17.026], [-6.14, 8.926, 23.785], [-6.139, 11.249, 22.56], [-6.099, 11.262, 20.018], [-4.055, 10.076, 18.45], [-5.994, 8.922, 17.01], [-8.149, 12.409, 23.792], [-8.174, 14.732, 22.565], [-8.145, 14.715, 20.025], [-6.121, 13.57, 18.341], [-8.084, 12.383, 16.978], [-10.155, 15.901, 23.836], [-10.174, 18.212, 22.592], [-10.179, 18.265, 20.05], [-8.24, 17.054, 18.414], [-10.276, 15.844, 17.082], [-2.119, 8.922, 23.852], [-2.109, 11.232, 22.604], [-2.103, 11.292, 20.062], [-0.108, 10.077, 18.528], [-2.041, 8.853, 17.111], [-4.13, 12.431, 23.776], [-4.141, 14.75, 22.534], [-4.146, 14.765, 19.987], [-2.108, 13.642, 18.368], [-4.041, 12.438, 17.012], [-6.148, 15.903, 23.769], [-6.141, 18.231, 22.553], [-6.184, 18.229, 20.011], [-4.208, 17.071, 18.352], [-6.275, 15.918, 16.995], [-2.124, 15.903, 23.763], [-2.112, 18.248, 22.57], [-2.136, 18.2, 20.03], [-0.085, 17.065, 18.379], [-2.158, 15.979, 17.006], [-4.132, 19.374, 23.808], [-4.112, 21.704, 22.596], [-4.138, 21.682, 20.06], [-2.109, 20.508, 18.468], [-4.176, 19.355, 16.989], [-0.002, -0.016, 13.986], [-0.002, 4.657, 14.015], [-2.409, 2.322, 14.025], [-4.833, -0.008, 13.974], [-7.265, -2.322, 13.996], [-9.68, -4.656, 14.019], [0.001, 9.3, 13.97], [-2.422, 6.986, 13.961], [-4.823, 4.656, 14.002], [-7.231, 2.321, 13.995], [-9.664, 0.007, 13.961], [-2.426, 11.622, 13.966], [-4.854, 9.298, 13.986], [-7.255, 6.971, 13.968], [-9.657, 4.647, 13.973], [-7.197, 4.64, 13.95], [-7.294, 9.309, 13.957], [-9.672, 6.968, 13.954], [0.016, 11.594, 13.945], [-2.439, 9.324, 13.942], [-4.836, 6.993, 13.95], [-7.232, 0.009, 13.951], [-9.69, -2.321, 13.96], [-0.002, 2.327, 13.97], [-2.402, -0.014, 13.956], [-4.87, -2.343, 13.946], [-9.616, 2.343, 13.944], [0.007, 7.007, 13.954], [-2.393, 4.658, 13.962], [-4.786, 2.329, 13.961], [-9.667, 6.976, 11.672], [-9.667, -2.326, 11.672], [0.0, 2.326, 11.672], [-2.417, 0.0, 11.672], [-4.833, -2.326, 11.672], [-7.25, 9.302, 11.672], [-9.667, 2.326, 11.672], [0.0, 6.976, 11.672], [-2.417, 4.651, 11.672], [-4.833, 2.326, 11.672], [-7.25, 0.0, 11.672], [-12.084, 4.651, 11.672], [-2.417, 9.302, 11.672], [-4.833, 6.976, 11.672], [-7.25, 4.651, 11.672], [-4.833, 4.651, 11.698], [-4.833, 9.302, 11.698], [-7.25, 6.976, 11.698], [-9.667, 4.651, 11.698], [-12.084, 2.326, 11.698], [-2.417, 6.976, 11.698], [-4.833, 0.0, 11.698], [-7.25, -2.326, 11.698], [-9.667, -4.651, 11.698], [-12.084, 6.976, 11.698], [-2.417, 11.627, 11.698], [-7.25, 2.326, 11.698], [-9.667, 0.0, 11.698], [-12.084, -2.326, 11.698], [-2.417, 2.326, 11.698], [-7.25, 6.976, 9.354], [-7.25, -2.326, 9.354], [-9.667, -4.651, 9.354], [0.0, 0.0, 9.354], [-2.417, 11.627, 9.354], [-4.833, 9.302, 9.354], [-7.25, 2.326, 9.354], [-9.667, 0.0, 9.354], [0.0, 4.651, 9.354], [-2.417, 2.326, 9.354], [-4.833, 0.0, 9.354], [-9.667, 4.651, 9.354], [0.0, 9.302, 9.354], [-2.417, 6.976, 9.354], [-4.833, 4.651, 9.354], [-2.417, 4.651, 9.312], [-2.417, 9.302, 9.312], [-4.833, 6.976, 9.312], [-7.25, 4.651, 9.312], [-9.667, 2.326, 9.312], [-12.084, 0.0, 9.312], [-2.417, 0.0, 9.312], [-4.833, -2.326, 9.312], [-7.25, 9.302, 9.312], [-9.667, 6.976, 9.312], [-12.084, 4.651, 9.312], [-4.833, 2.326, 9.312], [-7.25, 0.0, 9.312], [-9.667, -2.326, 9.312], [-12.084, -4.651, 9.312], [-4.833, 6.976, 7.063], [-4.833, -2.326, 7.063], [-7.25, 9.302, 7.063], [-9.667, 6.976, 7.063], [0.0, 11.627, 7.063], [-2.417, 9.302, 7.063], [-4.833, 2.326, 7.063], [-7.25, 0.0, 7.063], [-9.667, -2.326, 7.063], [0.0, 2.326, 7.063], [-2.417, 0.0, 7.063], [-7.25, 4.651, 7.063], [-9.667, 2.326, 7.063], [0.0, 6.976, 7.063], [-2.417, 4.651, 7.063], [0.0, 4.651, 7.0], [0.0, 9.302, 7.0], [-2.417, 6.976, 7.0], [-4.833, 4.651, 7.0], [-7.25, 2.326, 7.0], [-9.667, 0.0, 7.0], [0.0, 0.0, 7.0], [-2.417, 11.627, 7.0], [-4.833, 9.302, 7.0], [-7.25, 6.976, 7.0], [-9.667, 4.651, 7.0], [-2.417, 2.326, 7.0], [-4.833, 0.0, 7.0], [-7.25, -2.326, 7.0], [-9.667, -4.651, 7.0]]}, "structure_after_dft": {"cell_A": [[0.0, 13.953, 0.0], [-12.083, -6.976, 0.0], [0.0, 0.0, 30.852]], "symbols": ["Se", "In", "Se", "In", "Se", "Se", "In", "Se", "In", "Se", "Se", "In", "Se", "In", "Se", "Se", "In", "Se", "In", "Se", "Se", "In", "Se", "In", "Se", "Se", "In", "Se", "In", "Se", "Se", "In", "Se", "In", "Se", "Se", "In", "Se", "In", "Se", "Se", "In", "Se", "In", "Se", "Se", "In", "Se", "In", "Se", "Se", "In", "Se", "In", "Se", "Se", "In", "Se", "In", "Se", "Zr", "Zr", "Zr", "Zr", "Zr", "Zr", "Zr", "Zr", "Zr", "Zr", "Zr", "Zr", "Zr", "Zr", "Zr", "C", "C", "C", "C", "C", "C", "C", "C", "C", "C", "C", "C", "C", "C", "C", "Zr", "Zr", "Zr", "Zr", "Zr", "Zr", "Zr", "Zr", "Zr", "Zr", "Zr", "Zr", "Zr", "Zr", "Zr", "C", "C", "C", "C", "C", "C", "C", "C", "C", "C", "C", "C", "C", "C", "C", "Zr", "Zr", "Zr", "Zr", "Zr", "Zr", "Zr", "Zr", "Zr", "Zr", "Zr", "Zr", "Zr", "Zr", "Zr", "C", "C", "C", "C", "C", "C", "C", "C", "C", "C", "C", "C", "C", "C", "C", "Zr", "Zr", "Zr", "Zr", "Zr", "Zr", "Zr", "Zr", "Zr", "Zr", "Zr", "Zr", "Zr", "Zr", "Zr", "C", "C", "C", "C", "C", "C", "C", "C", "C", "C", "C", "C", "C", "C", "C"], "positions_A": [[-12.181, 5.462, 23.693], [-12.177, 7.805, 22.489], [-12.174, 7.784, 19.947], [-10.163, 6.649, 18.29], [-12.193, 5.533, 16.952], [-8.157, 5.452, 23.707], [-8.128, 7.775, 22.475], [-8.121, 7.769, 19.93], [-6.13, 6.591, 18.314], [-8.226, 5.466, 16.92], [-10.145, 8.926, 23.712], [-10.164, 11.271, 22.528], [-10.135, 11.226, 19.993], [-8.065, 10.095, 18.305], [-10.099, 8.998, 16.956], [-12.177, 12.371, 23.815], [-12.182, 14.706, 22.618], [-12.177, 14.723, 20.092], [-10.18, 13.542, 18.43], [-12.178, 12.375, 17.002], [-6.136, 8.924, 23.744], [-6.135, 11.244, 22.507], [-6.107, 11.259, 19.969], [-4.06, 10.09, 18.366], [-5.999, 8.937, 16.939], [-8.142, 12.402, 23.758], [-8.17, 14.721, 22.525], [-8.159, 14.73, 19.99], [-6.144, 13.578, 18.3], [-8.102, 12.394, 16.939], [-10.155, 15.904, 23.784], [-10.169, 18.205, 22.512], [-10.182, 18.254, 19.97], [-8.231, 17.07, 18.341], [-10.26, 15.824, 17.004], [-2.12, 8.927, 23.795], [-2.108, 11.224, 22.516], [-2.102, 11.282, 19.972], [-0.108, 10.082, 18.41], [-2.054, 8.818, 17.027], [-4.12, 12.432, 23.7], [-4.146, 14.761, 22.477], [-4.156, 14.752, 19.932], [-2.113, 13.64, 18.296], [-4.058, 12.464, 16.931], [-6.152, 15.9, 23.73], [-6.142, 18.226, 22.506], [-6.176, 18.229, 19.969], [-4.204, 17.071, 18.308], [-6.271, 15.93, 16.936], [-2.126, 15.903, 23.714], [-2.112, 18.252, 22.537], [-2.133, 18.195, 20.002], [-0.084, 17.069, 18.33], [-2.152, 15.984, 16.963], [-4.138, 19.368, 23.777], [-4.113, 21.691, 22.555], [-4.129, 21.702, 20.024], [-2.102, 20.512, 18.469], [-4.159, 19.362, 16.956], [-0.002, -0.017, 14.009], [-0.003, 4.664, 14.02], [-2.406, 2.32, 14.023], [-4.824, -0.01, 13.995], [-7.27, -2.316, 14.007], [-9.684, -4.657, 14.02], [0.004, 9.305, 13.979], [-2.418, 6.99, 13.986], [-4.817, 4.662, 14.012], [-7.224, 2.321, 14.005], [-9.665, 0.01, 13.984], [-2.427, 11.62, 13.978], [-4.859, 9.3, 13.999], [-7.259, 6.972, 13.989], [-9.652, 4.647, 13.985], [-7.205, 4.639, 13.977], [-7.299, 9.302, 13.984], [-9.677, 6.965, 13.982], [0.01, 11.588, 13.968], [-2.441, 9.327, 13.966], [-4.84, 6.99, 13.982], [-7.238, 0.007, 13.982], [-9.693, -2.316, 13.99], [-0.006, 2.318, 13.995], [-2.407, -0.016, 13.983], [-4.872, -2.346, 13.973], [-9.625, 2.344, 13.969], [0.002, 7.003, 13.983], [-2.397, 4.664, 13.992], [-4.788, 2.322, 13.988], [-9.667, 6.976, 11.697], [-9.667, -2.326, 11.697], [0.0, 2.326, 11.697], [-2.417, 0.0, 11.697], [-4.833, -2.326, 11.697], [-7.25, 9.302, 11.697], [-9.667, 2.326, 11.697], [0.0, 6.976, 11.697], [-2.417, 4.651, 11.697], [-4.833, 2.326, 11.697], [-7.25, 0.0, 11.697], [-12.084, 4.651, 11.697], [-2.417, 9.302, 11.697], [-4.833, 6.976, 11.697], [-7.25, 4.651, 11.697], [-4.833, 4.651, 11.713], [-4.833, 9.302, 11.713], [-7.25, 6.976, 11.713], [-9.667, 4.651, 11.713], [-12.084, 2.326, 11.713], [-2.417, 6.976, 11.713], [-4.833, 0.0, 11.713], [-7.25, -2.326, 11.713], [-9.667, -4.651, 11.713], [-12.084, 6.976, 11.713], [-2.417, 11.627, 11.713], [-7.25, 2.326, 11.713], [-9.667, 0.0, 11.713], [-12.084, -2.326, 11.713], [-2.417, 2.326, 11.713], [-7.25, 6.976, 9.376], [-7.25, -2.326, 9.376], [-9.667, -4.651, 9.376], [0.0, 0.0, 9.376], [-2.417, 11.627, 9.376], [-4.833, 9.302, 9.376], [-7.25, 2.326, 9.376], [-9.667, 0.0, 9.376], [0.0, 4.651, 9.376], [-2.417, 2.326, 9.376], [-4.833, 0.0, 9.376], [-9.667, 4.651, 9.376], [0.0, 9.302, 9.376], [-2.417, 6.976, 9.376], [-4.833, 4.651, 9.376], [-2.417, 4.651, 9.34], [-2.417, 9.302, 9.34], [-4.833, 6.976, 9.34], [-7.25, 4.651, 9.34], [-9.667, 2.326, 9.34], [-12.084, 0.0, 9.34], [-2.417, 0.0, 9.34], [-4.833, -2.326, 9.34], [-7.25, 9.302, 9.34], [-9.667, 6.976, 9.34], [-12.084, 4.651, 9.34], [-4.833, 2.326, 9.34], [-7.25, 0.0, 9.34], [-9.667, -2.326, 9.34], [-12.084, -4.651, 9.34], [-4.833, 6.976, 7.098], [-4.833, -2.326, 7.098], [-7.25, 9.302, 7.098], [-9.667, 6.976, 7.098], [0.0, 11.627, 7.098], [-2.417, 9.302, 7.098], [-4.833, 2.326, 7.098], [-7.25, 0.0, 7.098], [-9.667, -2.326, 7.098], [0.0, 2.326, 7.098], [-2.417, 0.0, 7.098], [-7.25, 4.651, 7.098], [-9.667, 2.326, 7.098], [0.0, 6.976, 7.098], [-2.417, 4.651, 7.098], [0.0, 4.651, 7.049], [0.0, 9.302, 7.049], [-2.417, 6.976, 7.049], [-4.833, 4.651, 7.049], [-7.25, 2.326, 7.049], [-9.667, 0.0, 7.049], [0.0, 0.0, 7.049], [-2.417, 11.627, 7.049], [-4.833, 9.302, 7.049], [-7.25, 6.976, 7.049], [-9.667, 4.651, 7.049], [-2.417, 2.326, 7.049], [-4.833, 0.0, 7.049], [-7.25, -2.326, 7.049], [-9.667, -4.651, 7.049]]}}, {"contact_thickness": "5 planes", "contact_strains": [0.0277, -0.0111], "area_A2": 168.6, "weight": 0.5, "values": {"electron_barrier_eV": -0.496, "hole_barrier_eV": 2.034, "work_function_of_slab_underside_eV": 4.115, "vacuum_level_change_on_adding_sheet_eV": -0.337, "rigid_work_of_separation_J_per_m2": 0.615, "spacing_between_outer_planes_A": 2.96}, "largest_force_eV_per_A": 0.026, "structure_from_learned_potential": {"cell_A": [[0.0, 13.953, 0.0], [-12.083, -6.976, 0.0], [0.0, 0.0, 33.211]], "symbols": ["Se", "In", "Se", "In", "Se", "Se", "In", "Se", "In", "Se", "Se", "In", "Se", "In", "Se", "Se", "In", "Se", "In", "Se", "Se", "In", "Se", "In", "Se", "Se", "In", "Se", "In", "Se", "Se", "In", "Se", "In", "Se", "Se", "In", "Se", "In", "Se", "Se", "In", "Se", "In", "Se", "Se", "In", "Se", "In", "Se", "Se", "In", "Se", "In", "Se", "Se", "In", "Se", "In", "Se", "Zr", "Zr", "Zr", "Zr", "Zr", "Zr", "Zr", "Zr", "Zr", "Zr", "Zr", "Zr", "Zr", "Zr", "Zr", "C", "C", "C", "C", "C", "C", "C", "C", "C", "C", "C", "C", "C", "C", "C", "Zr", "Zr", "Zr", "Zr", "Zr", "Zr", "Zr", "Zr", "Zr", "Zr", "Zr", "Zr", "Zr", "Zr", "Zr", "C", "C", "C", "C", "C", "C", "C", "C", "C", "C", "C", "C", "C", "C", "C", "Zr", "Zr", "Zr", "Zr", "Zr", "Zr", "Zr", "Zr", "Zr", "Zr", "Zr", "Zr", "Zr", "Zr", "Zr", "C", "C", "C", "C", "C", "C", "C", "C", "C", "C", "C", "C", "C", "C", "C", "Zr", "Zr", "Zr", "Zr", "Zr", "Zr", "Zr", "Zr", "Zr", "Zr", "Zr", "Zr", "Zr", "Zr", "Zr", "C", "C", "C", "C", "C", "C", "C", "C", "C", "C", "C", "C", "C", "C", "C", "Zr", "Zr", "Zr", "Zr", "Zr", "Zr", "Zr", "Zr", "Zr", "Zr", "Zr", "Zr", "Zr", "Zr", "Zr", "C", "C", "C", "C", "C", "C", "C", "C", "C", "C", "C", "C", "C", "C", "C"], "positions_A": [[-12.18, 5.462, 26.148], [-12.181, 7.787, 24.914], [-12.176, 7.805, 22.368], [-10.184, 6.652, 20.707], [-12.205, 5.511, 19.405], [-8.15, 5.453, 26.132], [-8.137, 7.771, 24.889], [-8.139, 7.776, 22.343], [-6.158, 6.583, 20.718], [-8.247, 5.442, 19.356], [-10.15, 8.929, 26.119], [-10.171, 11.27, 24.92], [-10.13, 11.23, 22.381], [-8.061, 10.092, 20.715], [-10.094, 8.994, 19.36], [-12.18, 12.377, 26.2], [-12.185, 14.718, 25.013], [-12.173, 14.692, 22.484], [-10.167, 13.533, 20.789], [-12.176, 12.358, 19.384], [-6.14, 8.927, 26.146], [-6.14, 11.251, 24.922], [-6.101, 11.264, 22.38], [-4.056, 10.078, 20.81], [-5.995, 8.924, 19.371], [-8.151, 12.41, 26.152], [-8.174, 14.733, 24.926], [-8.147, 14.716, 22.386], [-6.122, 13.572, 20.703], [-8.084, 12.386, 19.339], [-10.156, 15.902, 26.196], [-10.175, 18.213, 24.953], [-10.18, 18.267, 22.411], [-8.241, 17.056, 20.775], [-10.275, 15.847, 19.444], [-2.12, 8.923, 26.211], [-2.11, 11.233, 24.965], [-2.104, 11.293, 22.424], [-0.108, 10.079, 20.886], [-2.043, 8.856, 19.472], [-4.131, 12.433, 26.136], [-4.142, 14.752, 24.895], [-4.146, 14.768, 22.349], [-2.11, 13.643, 20.73], [-4.044, 12.439, 19.376], [-6.149, 15.904, 26.13], [-6.142, 18.233, 24.914], [-6.184, 18.231, 22.372], [-4.209, 17.072, 20.71], [-6.276, 15.919, 19.356], [-2.124, 15.906, 26.123], [-2.113, 18.25, 24.927], [-2.137, 18.201, 22.388], [-0.086, 17.066, 20.735], [-2.159, 15.978, 19.365], [-4.132, 19.376, 26.168], [-4.113, 21.705, 24.955], [-4.138, 21.683, 22.42], [-2.11, 20.509, 20.825], [-4.177, 19.358, 19.349], [-0.003, -0.016, 16.339], [-0.003, 4.656, 16.368], [-2.41, 2.321, 16.379], [-4.834, -0.008, 16.328], [-7.265, -2.323, 16.35], [-9.68, -4.657, 16.373], [-0.0, 9.3, 16.324], [-2.422, 6.985, 16.315], [-4.824, 4.654, 16.356], [-7.233, 2.321, 16.349], [-9.666, 0.006, 16.315], [-2.427, 11.622, 16.32], [-4.854, 9.298, 16.34], [-7.256, 6.97, 16.323], [-9.658, 4.646, 16.327], [-7.198, 4.64, 16.31], [-7.294, 9.308, 16.318], [-9.672, 6.967, 16.315], [0.016, 11.594, 16.306], [-2.439, 9.323, 16.302], [-4.836, 6.993, 16.311], [-7.232, 0.008, 16.311], [-9.69, -2.321, 16.321], [-0.002, 2.326, 16.331], [-2.402, -0.015, 16.317], [-4.87, -2.343, 16.307], [-9.617, 2.343, 16.304], [0.007, 7.007, 16.315], [-2.394, 4.658, 16.323], [-4.786, 2.329, 16.322], [-9.667, 6.976, 14.028], [-9.667, -2.326, 14.028], [0.0, 2.326, 14.028], [-2.417, 0.0, 14.028], [-4.833, -2.326, 14.028], [-7.25, 9.302, 14.028], [-9.667, 2.326, 14.028], [0.0, 6.976, 14.028], [-2.417, 4.651, 14.028], [-4.833, 2.326, 14.028], [-7.25, 0.0, 14.028], [-12.084, 4.651, 14.028], [-2.417, 9.302, 14.028], [-4.833, 6.976, 14.028], [-7.25, 4.651, 14.028], [-4.833, 4.651, 14.056], [-4.833, 9.302, 14.056], [-7.25, 6.976, 14.056], [-9.667, 4.651, 14.056], [-12.084, 2.326, 14.056], [-2.417, 6.976, 14.056], [-4.833, 0.0, 14.056], [-7.25, -2.326, 14.056], [-9.667, -4.651, 14.056], [-12.084, 6.976, 14.056], [-2.417, 11.627, 14.056], [-7.25, 2.326, 14.056], [-9.667, 0.0, 14.056], [-12.084, -2.326, 14.056], [-2.417, 2.326, 14.056], [-7.25, 6.976, 11.687], [-7.25, -2.326, 11.687], [-9.667, -4.651, 11.687], [0.0, 0.0, 11.687], [-2.417, 11.627, 11.687], [-4.833, 9.302, 11.687], [-7.25, 2.326, 11.687], [-9.667, 0.0, 11.687], [0.0, 4.651, 11.687], [-2.417, 2.326, 11.687], [-4.833, 0.0, 11.687], [-9.667, 4.651, 11.687], [0.0, 9.302, 11.687], [-2.417, 6.976, 11.687], [-4.833, 4.651, 11.687], [-2.417, 4.651, 11.678], [-2.417, 9.302, 11.678], [-4.833, 6.976, 11.678], [-7.25, 4.651, 11.678], [-9.667, 2.326, 11.678], [-12.084, 0.0, 11.678], [-2.417, 0.0, 11.678], [-4.833, -2.326, 11.678], [-7.25, 9.302, 11.678], [-9.667, 6.976, 11.678], [-12.084, 4.651, 11.678], [-4.833, 2.326, 11.678], [-7.25, 0.0, 11.678], [-9.667, -2.326, 11.678], [-12.084, -4.651, 11.678], [-4.833, 6.976, 9.358], [-4.833, -2.326, 9.358], [-7.25, 9.302, 9.358], [-9.667, 6.976, 9.358], [0.0, 11.627, 9.358], [-2.417, 9.302, 9.358], [-4.833, 2.326, 9.358], [-7.25, 0.0, 9.358], [-9.667, -2.326, 9.358], [0.0, 2.326, 9.358], [-2.417, 0.0, 9.358], [-7.25, 4.651, 9.358], [-9.667, 2.326, 9.358], [0.0, 6.976, 9.358], [-2.417, 4.651, 9.358], [0.0, 4.651, 9.324], [0.0, 9.302, 9.324], [-2.417, 6.976, 9.324], [-4.833, 4.651, 9.324], [-7.25, 2.326, 9.324], [-9.667, 0.0, 9.324], [0.0, 0.0, 9.324], [-2.417, 11.627, 9.324], [-4.833, 9.302, 9.324], [-7.25, 6.976, 9.324], [-9.667, 4.651, 9.324], [-2.417, 2.326, 9.324], [-4.833, 0.0, 9.324], [-7.25, -2.326, 9.324], [-9.667, -4.651, 9.324], [-2.417, 6.976, 7.071], [-2.417, 11.627, 7.071], [-4.833, 9.302, 7.071], [-7.25, 6.976, 7.071], [-9.667, 4.651, 7.071], [-12.084, 2.326, 7.071], [-2.417, 2.326, 7.071], [-4.833, 0.0, 7.071], [-7.25, -2.326, 7.071], [-9.667, -4.651, 7.071], [-12.084, 6.976, 7.071], [-4.833, 4.651, 7.071], [-7.25, 2.326, 7.071], [-9.667, 0.0, 7.071], [-12.084, -2.326, 7.071], [-9.667, -2.326, 7.0], [-9.667, 2.326, 7.0], [-12.084, 0.0, 7.0], [-2.417, 4.651, 7.0], [-4.833, 2.326, 7.0], [-7.25, 0.0, 7.0], [-9.667, 6.976, 7.0], [-12.084, 4.651, 7.0], [-2.417, 9.302, 7.0], [-4.833, 6.976, 7.0], [-7.25, 4.651, 7.0], [0.0, 2.326, 7.0], [-2.417, 0.0, 7.0], [-4.833, -2.326, 7.0], [-7.25, 9.302, 7.0]]}, "structure_after_dft": {"cell_A": [[0.0, 13.953, 0.0], [-12.083, -6.976, 0.0], [0.0, 0.0, 33.211]], "symbols": ["Se", "In", "Se", "In", "Se", "Se", "In", "Se", "In", "Se", "Se", "In", "Se", "In", "Se", "Se", "In", "Se", "In", "Se", "Se", "In", "Se", "In", "Se", "Se", "In", "Se", "In", "Se", "Se", "In", "Se", "In", "Se", "Se", "In", "Se", "In", "Se", "Se", "In", "Se", "In", "Se", "Se", "In", "Se", "In", "Se", "Se", "In", "Se", "In", "Se", "Se", "In", "Se", "In", "Se", "Zr", "Zr", "Zr", "Zr", "Zr", "Zr", "Zr", "Zr", "Zr", "Zr", "Zr", "Zr", "Zr", "Zr", "Zr", "C", "C", "C", "C", "C", "C", "C", "C", "C", "C", "C", "C", "C", "C", "C", "Zr", "Zr", "Zr", "Zr", "Zr", "Zr", "Zr", "Zr", "Zr", "Zr", "Zr", "Zr", "Zr", "Zr", "Zr", "C", "C", "C", "C", "C", "C", "C", "C", "C", "C", "C", "C", "C", "C", "C", "Zr", "Zr", "Zr", "Zr", "Zr", "Zr", "Zr", "Zr", "Zr", "Zr", "Zr", "Zr", "Zr", "Zr", "Zr", "C", "C", "C", "C", "C", "C", "C", "C", "C", "C", "C", "C", "C", "C", "C", "Zr", "Zr", "Zr", "Zr", "Zr", "Zr", "Zr", "Zr", "Zr", "Zr", "Zr", "Zr", "Zr", "Zr", "Zr", "C", "C", "C", "C", "C", "C", "C", "C", "C", "C", "C", "C", "C", "C", "C", "Zr", "Zr", "Zr", "Zr", "Zr", "Zr", "Zr", "Zr", "Zr", "Zr", "Zr", "Zr", "Zr", "Zr", "Zr", "C", "C", "C", "C", "C", "C", "C", "C", "C", "C", "C", "C", "C", "C", "C"], "positions_A": [[-12.181, 5.464, 26.039], [-12.177, 7.806, 24.832], [-12.175, 7.78, 22.294], [-10.163, 6.648, 20.631], [-12.193, 5.532, 19.294], [-8.157, 5.456, 26.055], [-8.127, 7.779, 24.82], [-8.123, 7.768, 22.28], [-6.129, 6.593, 20.661], [-8.222, 5.471, 19.263], [-10.146, 8.927, 26.061], [-10.164, 11.274, 24.875], [-10.136, 11.228, 22.343], [-8.066, 10.097, 20.649], [-10.101, 8.999, 19.304], [-12.178, 12.376, 26.163], [-12.181, 14.709, 24.958], [-12.178, 14.726, 22.436], [-10.179, 13.543, 20.773], [-12.178, 12.378, 19.348], [-6.135, 8.928, 26.093], [-6.137, 11.248, 24.853], [-6.108, 11.259, 22.318], [-4.062, 10.092, 20.703], [-6.003, 8.937, 19.283], [-8.143, 12.405, 26.11], [-8.169, 14.723, 24.871], [-8.161, 14.734, 22.338], [-6.147, 13.58, 20.646], [-8.105, 12.398, 19.285], [-10.155, 15.907, 26.13], [-10.167, 18.209, 24.853], [-10.183, 18.252, 22.312], [-8.231, 17.073, 20.678], [-10.258, 15.824, 19.341], [-2.119, 8.931, 26.139], [-2.109, 11.228, 24.856], [-2.102, 11.281, 22.314], [-0.109, 10.082, 20.744], [-2.057, 8.82, 19.363], [-4.12, 12.436, 26.048], [-4.147, 14.765, 24.822], [-4.155, 14.75, 22.282], [-2.114, 13.639, 20.637], [-4.063, 12.468, 19.274], [-6.152, 15.904, 26.08], [-6.14, 18.23, 24.852], [-6.176, 18.229, 22.318], [-4.204, 17.073, 20.653], [-6.268, 15.931, 19.281], [-2.125, 15.904, 26.063], [-2.112, 18.255, 24.884], [-2.132, 18.197, 22.352], [-0.084, 17.07, 20.676], [-2.153, 15.984, 19.312], [-4.137, 19.37, 26.129], [-4.114, 21.692, 24.9], [-4.127, 21.706, 22.372], [-2.103, 20.514, 20.809], [-4.159, 19.365, 19.302], [-0.003, -0.017, 16.359], [-0.004, 4.665, 16.369], [-2.406, 2.32, 16.372], [-4.824, -0.01, 16.346], [-7.271, -2.316, 16.356], [-9.685, -4.657, 16.369], [0.003, 9.305, 16.331], [-2.418, 6.991, 16.336], [-4.817, 4.663, 16.361], [-7.224, 2.321, 16.355], [-9.666, 0.01, 16.334], [-2.428, 11.62, 16.328], [-4.861, 9.3, 16.349], [-7.261, 6.971, 16.34], [-9.652, 4.647, 16.335], [-7.206, 4.639, 16.335], [-7.295, 9.302, 16.341], [-9.675, 6.965, 16.34], [0.01, 11.589, 16.325], [-2.437, 9.327, 16.324], [-4.838, 6.99, 16.341], [-7.238, 0.007, 16.34], [-9.69, -2.317, 16.348], [-0.004, 2.318, 16.352], [-2.406, -0.015, 16.341], [-4.869, -2.346, 16.331], [-9.626, 2.345, 16.327], [0.004, 7.002, 16.342], [-2.397, 4.663, 16.35], [-4.79, 2.322, 16.345], [-9.667, 6.976, 14.048], [-9.667, -2.326, 14.048], [0.0, 2.326, 14.048], [-2.417, 0.0, 14.048], [-4.833, -2.326, 14.048], [-7.25, 9.302, 14.048], [-9.667, 2.326, 14.048], [0.0, 6.976, 14.048], [-2.417, 4.651, 14.048], [-4.833, 2.326, 14.048], [-7.25, 0.0, 14.048], [-12.084, 4.651, 14.048], [-2.417, 9.302, 14.048], [-4.833, 6.976, 14.048], [-7.25, 4.651, 14.048], [-4.833, 4.651, 14.074], [-4.833, 9.302, 14.074], [-7.25, 6.976, 14.074], [-9.667, 4.651, 14.074], [-12.084, 2.326, 14.074], [-2.417, 6.976, 14.074], [-4.833, 0.0, 14.074], [-7.25, -2.326, 14.074], [-9.667, -4.651, 14.074], [-12.084, 6.976, 14.074], [-2.417, 11.627, 14.074], [-7.25, 2.326, 14.074], [-9.667, 0.0, 14.074], [-12.084, -2.326, 14.074], [-2.417, 2.326, 14.074], [-7.25, 6.976, 11.716], [-7.25, -2.326, 11.716], [-9.667, -4.651, 11.716], [0.0, 0.0, 11.716], [-2.417, 11.627, 11.716], [-4.833, 9.302, 11.716], [-7.25, 2.326, 11.716], [-9.667, 0.0, 11.716], [0.0, 4.651, 11.716], [-2.417, 2.326, 11.716], [-4.833, 0.0, 11.716], [-9.667, 4.651, 11.716], [0.0, 9.302, 11.716], [-2.417, 6.976, 11.716], [-4.833, 4.651, 11.716], [-2.417, 4.651, 11.707], [-2.417, 9.302, 11.707], [-4.833, 6.976, 11.707], [-7.25, 4.651, 11.707], [-9.667, 2.326, 11.707], [-12.084, 0.0, 11.707], [-2.417, 0.0, 11.707], [-4.833, -2.326, 11.707], [-7.25, 9.302, 11.707], [-9.667, 6.976, 11.707], [-12.084, 4.651, 11.707], [-4.833, 2.326, 11.707], [-7.25, 0.0, 11.707], [-9.667, -2.326, 11.707], [-12.084, -4.651, 11.707], [-4.833, 6.976, 9.383], [-4.833, -2.326, 9.383], [-7.25, 9.302, 9.383], [-9.667, 6.976, 9.383], [0.0, 11.627, 9.383], [-2.417, 9.302, 9.383], [-4.833, 2.326, 9.383], [-7.25, 0.0, 9.383], [-9.667, -2.326, 9.383], [0.0, 2.326, 9.383], [-2.417, 0.0, 9.383], [-7.25, 4.651, 9.383], [-9.667, 2.326, 9.383], [0.0, 6.976, 9.383], [-2.417, 4.651, 9.383], [0.0, 4.651, 9.347], [0.0, 9.302, 9.347], [-2.417, 6.976, 9.347], [-4.833, 4.651, 9.347], [-7.25, 2.326, 9.347], [-9.667, 0.0, 9.347], [0.0, 0.0, 9.347], [-2.417, 11.627, 9.347], [-4.833, 9.302, 9.347], [-7.25, 6.976, 9.347], [-9.667, 4.651, 9.347], [-2.417, 2.326, 9.347], [-4.833, 0.0, 9.347], [-7.25, -2.326, 9.347], [-9.667, -4.651, 9.347], [-2.417, 6.976, 7.108], [-2.417, 11.627, 7.108], [-4.833, 9.302, 7.108], [-7.25, 6.976, 7.108], [-9.667, 4.651, 7.108], [-12.084, 2.326, 7.108], [-2.417, 2.326, 7.108], [-4.833, 0.0, 7.108], [-7.25, -2.326, 7.108], [-9.667, -4.651, 7.108], [-12.084, 6.976, 7.108], [-4.833, 4.651, 7.108], [-7.25, 2.326, 7.108], [-9.667, 0.0, 7.108], [-12.084, -2.326, 7.108], [-9.667, -2.326, 7.055], [-9.667, 2.326, 7.055], [-12.084, 0.0, 7.055], [-2.417, 4.651, 7.055], [-4.833, 2.326, 7.055], [-7.25, 0.0, 7.055], [-9.667, 6.976, 7.055], [-12.084, 4.651, 7.055], [-2.417, 9.302, 7.055], [-4.833, 6.976, 7.055], [-7.25, 4.651, 7.055], [0.0, 2.326, 7.055], [-2.417, 0.0, 7.055], [-4.833, -2.326, 7.055], [-7.25, 9.302, 7.055]]}}], "notes_on_the_results": {"known_limit": "For monolayer α-In₂Se₃ (octahedral In down) on ZrC(100), the barriers depend on where in the sheet its HSE06 edges are lined up. If r²SCAN+rVV10's potential is read at the face that is away from the contact, in place of the innermost atoms, the electron barrier is about 0.26 eV higher, and the hole barrier as much lower, which is 17% of the sheet's gap. Which reading is the better is untested here, so that is an uncertainty, and not a correction. Both come from the same runs of our DFT code, and differ because the contact doesn't shift the potential evenly through the sheet.", "notes": ["the sheet is polar, so its ionisation energy and affinity are those of the side that faces the contact; on the free sheet's far side the vacuum level differs from that side's by −1.36 eV, in r²SCAN", "in the slab's own method the sheet's conduction edge lies at −0.65 eV from the Fermi level, so with 0.1 eV of smearing electrons enter that band and hold the Fermi level there; the electron barrier uses HSE06's edge with its spin–orbit shift, which lies at +0.13 eV from that one", "some of the sheet's atoms lie about a bond's length from the contact's, so mixed states may lie in its gap"]}, "run_times": ["starting structure from the learned potential PET-MAD, 2 runs (180 to 210 atoms): 78 to 95 s each on 16 vCPUs (AMD EPYC).", "r²SCAN+rVV10 relaxation in our DFT code, 2 runs (180 to 210 atoms): 550 to 1,059 s each on 60 vCPUs (AMD EPYC).", "r²SCAN+rVV10 single point in our DFT code, 2 runs (180 to 210 atoms): 467 to 523 s each on 60 vCPUs (AMD EPYC).", "r²SCAN+rVV10 single points on the whole and its two parts in our DFT code, 2 runs (180 to 210 atoms): 484 to 803 s each on 60 vCPUs (AMD EPYC)."]}